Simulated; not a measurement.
{"layers_of": "SiH", "formula": "SiH", "series": "Only the coverage changes.", "face": "NiSi(010)", "about": "Part of a network of reactions for the thermal atomic layer deposition of NiSi on itself. The slab was cut from the crystal at rev-vdW-DF2's lattice (a = 5.156, b = 3.364, c = 5.600 Å), and is 6.7 Å thick, with its lowest 40% of atoms held and Ni and Si outermost. In rev-vdW-DF2 its surface energy is 16% above that of the lowest face that was tried, (111), at chemical potentials midway between those of the film's equilibria with its two neighbouring solids. In rev-vdW-DF2's tests of this slab with Cl, CO and an adatom, a finer k-mesh than the energies' moved an energy of adsorption by up to 0.01 eV (0.9%), a wider cell (where the site was the same) by 0.05 eV (3.9%), and more held layers by 0.03 eV (2.3%), where the percentages are of those energies' mean size. Large adsorbates in the wide cell also shift the top atoms sideways, by up to 0.5 Å, which those tests don't cover. ", "method": "Plane-wave PAW DFT in our DFT code. rev-vdW-DF2 made the structures and vibrations, from starts that learned potentials proposed, and r²SCAN+rVV10, optB88-vdW and RPBE are single points on those structures. optB88-vdW is close kin to rev-vdW-DF2, so their agreement shows little. RPBE has no dispersion, so it binds large fragments too weakly, to the slab and to each other. A star marks what is adsorbed. Energies are electronic, with no zero-point energy unless they say so. PET-MAD ran with D3 dispersion. The slab is Ni40Si40, with its lowest 32 atoms held, in a cell of 1.16 nm² by 25 Å, with a dipole correction. Its k-mesh is 2×2 shifted for structures and 3×3 shifted for energies, which are extrapolated from a Gaussian smearing of 0.2 eV. Each energy had a search for lower electronic states. rev-vdW-DF2's also tested for a magnet, and the other methods have spin only where it found one. Each layer is the lowest that was found with every copy whole and touching the slab, and with no atom of the slab over about 1.8 Å from its site. It has to repeat with the cell, so an order that doesn't fit is missed. Copies may not come within bonding distance, of about 1.25 single bonds, except by metal, Si or B atoms, or as bare P. Nothing here tests a layer against breaking up, or against a compound of the film.", "known_errors": ["Against 9 binding energies of H, O and small molecules on Ru, Rh and Ir, derived from measurements, the mean absolute error was 0.33 eV (29% of the mean size) in rev-vdW-DF2, 0.49 (43%) in r²SCAN+rVV10, 0.33 (29%) in optB88-vdW and 0.29 (25%) in RPBE. In rev-vdW-DF2, all of them were too strong. RPBE's error is mostly that of NH₃ and two alkanes, which it binds too weakly or not at all. In rev-vdW-DF2, 7 differences between them of over 0.2 eV (0.61 on average) were 25% off, and 100% had the right sign. So rev-vdW-DF2 missed our pass mark (0.2 eV and 25%, with differences under 50% off and 85% right in sign). Trends between faces are barely tested. No measured case had a halogen, a precursor or a large ligand, or was on Mo or a compound.", "Against the 7 densest layers seen in vacuum on Ru and Rh, the mean absolute error was 0.10 of a layer (17% of the mean size) in rev-vdW-DF2, 0.14 (23%) in r²SCAN+rVV10, 0.10 (17%) in optB88-vdW and 0.08 (14%) in RPBE. Ours end where one more molecule binds by under 30 kT, partly at assumed temperatures, and Cl's and Br's were 56% and 31% too dense in rev-vdW-DF2, though slow sticking may limit the measured ones. Against 2 measured falls of binding with coverage on Ru, the mean absolute error was 0.18 eV (41% of the mean size) in rev-vdW-DF2, 0.15 (34%) in r²SCAN+rVV10, 0.18 (40%) in optB88-vdW and 0.07 (16%) in RPBE. So rev-vdW-DF2 met our pass mark (20% in the layers, and 0.2 eV and 50% in the falls). No measured case was of a large ligand, or on Mo or a compound.", "For 42 random fragments and faces, a search twice as long from another seed differed by 0.010 eV a copy on average over 216 counts (4% of their mean change with coverage), and 0.24 at worst, where no atom of the slab had moved by over 0.8 Å. Where one had, it was 0.037 eV a copy on average over 69 counts (11% of their mean change with coverage), and 0.23 at worst.", "In 54 random cases with no spin in the narrower cells, VASP's r²SCAN+rVV10 gave the changes in a copy's mean energy with coverage within 0.011 eV of this program's on average (2.4% of their mean size), and 0.05 eV at worst."], "search": "At each count the learned potential PET-MAD began 48 to 96 relaxations, of ordered and random arrangements and of changes to the lowest. Another learned potential also ranked the lowest, with short anneals. DFT relaxed up to 4 of each count, and a lower one may exist.", "reaction": "SiH4(g) → SiH* + 1.5 H2(g)", "how_to_read": "A further copy's energy is the mean for those added since the row before. Structures have z from the clean slab's highest atom. Distances between copies leave out H. Only the last listed copy vibrates, with everything else still, and it needn't be a typical one.", "clean_face_in_rev-vdW-DF2": {"sides_Å": [[11.2, 0.0], [-5.6, 10.31]], "repeats_of_its_smallest_cell": 4, "work_function_eV": 5.01, "highest_atoms_Å": "Si 0.46 4.22 -1.63; Si 6.07 4.22 -1.63; Si 0.46 9.38 -1.63; Si 6.07 9.37 -1.63; Si 2.33 1.64 -1.63; Si 7.93 1.64 -1.63; Si 2.33 6.80 -1.62; Si -3.27 6.80 -1.63; Ni 4.52 2.54 -1.64; Ni -1.08 2.54 -1.64; Ni 4.52 7.70 -1.64; Ni -1.08 7.70 -1.64; Ni 3.88 5.13 -1.64; Ni -1.72 5.12 -1.64; Ni 3.88 10.28 -1.64; Ni -1.72 10.28 -1.65; Si 5.20 0.91 -0.01; Si -0.39 0.91 -0.01; Si 5.21 6.07 -0.01; Si -0.39 6.07 -0.01; Si 3.19 3.49 0.00; Si 8.79 3.49 0.00; Si 3.19 8.65 0.00; Si -2.41 8.65 0.00; Ni 1.06 2.65 -0.09; Ni 6.66 2.65 -0.09; Ni 1.06 7.81 -0.09; Ni 6.66 7.81 -0.09; Ni 1.74 0.07 -0.09; Ni 7.34 0.07 -0.09; Ni 1.74 5.23 -0.09; Ni 7.34 5.23 -0.09"}, "layers": [{"copies": 1, "per_nm²": 0.9, "each_further_copy_eV": {"rev-vdW-DF2": -0.85, "r²SCAN+rVV10": -0.91, "optB88-vdW": -0.73, "RPBE": -0.57, "range": "0.34 eV, 44% of their mean size (0.18 eV without RPBE)", "signs": "agree"}, "in_rev-vdW-DF2": {"copies_by_their_bonds": {"Si to 2 Ni and 2 Si": 1}, "bonds_to_the_slab_Å": {"Si–Ni": "2.30 to 2.57", "Si–Si": "2.40 to 2.45"}, "mean_bader_charge_e": 0.19, "work_function_eV": 4.91, "largest_move_of_a_slab_atom_Å": 0.18, "the_last_copy's_wavenumbers_cm-1": "185 247 275 497 547 2072", "structure_Å": "Si 5.30 9.16 1.28; H 5.36 9.19 2.78"}}, {"copies": 4, "per_nm²": 3.5, "each_further_copy_eV": {"rev-vdW-DF2": -0.94, "r²SCAN+rVV10": -1.09, "optB88-vdW": -0.83, "RPBE": -0.62, "range": "0.47 eV, 54% of their mean size (0.26 eV without RPBE)", "signs": "agree"}, "mean_of_all_copies_eV": {"rev-vdW-DF2": -0.92, "r²SCAN+rVV10": -1.05, "optB88-vdW": -0.81, "RPBE": -0.61}, "in_rev-vdW-DF2": {"copies_by_their_bonds": {"Si to 1 Ni and 2 Si": 2, "Si to 2 Ni and 1 Si": 2}, "bonds_to_the_slab_Å": {"Si–Ni": "2.27 to 2.48", "Si–Si": "2.33 to 2.36"}, "to_the_nearest_other_copy_Å": "2.38", "contacts_of_bonding_length_between_copies": {"Si–Si": 2}, "mean_bader_charge_e": 0.12, "work_function_eV": 4.67, "largest_move_of_a_slab_atom_Å": 0.15, "the_last_copy_is_bonded": "Si to 2 Ni and 1 Si", "the_last_copy's_wavenumbers_cm-1": "204 277 339 484 581 2092", "structure_Å": "Si 4.67 7.74 1.56; H 4.46 7.42 3.01; Si -0.93 7.74 1.56; H -1.14 7.42 3.01; Si 0.48 9.66 1.52; H 1.09 9.96 2.85; Si 6.08 9.65 1.52; H 6.70 9.96 2.85"}}, {"copies": 8, "per_nm²": 6.9, "each_further_copy_eV": {"rev-vdW-DF2": -1.05, "r²SCAN+rVV10": -0.95, "optB88-vdW": -0.91, "RPBE": -0.69, "range": "0.36 eV, 40% of their mean size (0.14 eV without RPBE)", "signs": "agree"}, "mean_of_all_copies_eV": {"rev-vdW-DF2": -0.99, "r²SCAN+rVV10": -1.0, "optB88-vdW": -0.86, "RPBE": -0.65}, "in_rev-vdW-DF2": {"copies_by_their_bonds": {"Si to 2 Ni and 2 Si": 8}, "bonds_to_the_slab_Å": {"Si–Ni": "2.27 to 2.44", "Si–Si": "2.43 to 2.56"}, "to_the_nearest_other_copy_Å": "3.68", "mean_bader_charge_e": 0.19, "work_function_eV": 4.87, "largest_move_of_a_slab_atom_Å": 0.36, "the_last_copy's_wavenumbers_cm-1": "207 252 290 493 568 2044", "structure_Å": "Si 2.88 6.58 1.31; H 2.84 6.70 2.82; Si -2.72 6.59 1.31; H -2.76 6.70 2.82; Si 5.51 4.00 1.31; H 5.54 4.11 2.81; Si -0.09 4.00 1.31; H -0.06 4.11 2.81; Si 5.51 9.16 1.31; H 5.54 9.26 2.81; Si -0.09 9.16 1.31; H -0.06 9.27 2.81; Si 8.48 1.43 1.31; H 8.44 1.55 2.82; Si 2.88 1.43 1.31; H 2.84 1.55 2.82"}}, {"copies": 10, "per_nm²": 8.7, "each_further_copy_eV": {"rev-vdW-DF2": 0.19, "r²SCAN+rVV10": 0.11, "optB88-vdW": 0.35, "RPBE": 0.6, "range": "0.49 eV, 157% of their mean size (0.24 eV without RPBE)", "signs": "agree"}, "mean_of_all_copies_eV": {"rev-vdW-DF2": -0.75, "r²SCAN+rVV10": -0.78, "optB88-vdW": -0.62, "RPBE": -0.4}, "in_rev-vdW-DF2": {"copies_by_their_bonds": {"Si to 2 Ni and 2 Si": 5, "Si to 2 Ni and 1 Si": 2, "Si to 1 Ni and 2 Si": 2, "Si to 2 Ni and 3 Si": 1}, "bonds_to_the_slab_Å": {"Si–Ni": "2.20 to 2.47", "Si–Si": "2.34 to 2.93"}, "to_the_nearest_other_copy_Å": "2.31 to 3.75", "contacts_of_bonding_length_between_copies": {"Si–Si": 4}, "mean_bader_charge_e": 0.16, "work_function_eV": 4.58, "largest_move_of_a_slab_atom_Å": 0.44, "the_last_copy_is_bonded": "Si to 1 Ni and 2 Si", "the_last_copy's_wavenumbers_cm-1": "205 240 324 534 626 2099", "structure_Å": "Si 5.62 3.89 1.34; H 5.72 3.99 2.84; Si -0.09 9.31 1.36; H -0.01 9.47 2.86; Si -5.00 9.76 1.57; H -4.58 9.99 3.00; Si 4.66 7.99 1.58; H 4.53 7.71 3.06; Si -0.12 3.83 1.37; H -0.16 3.85 2.88; Si 2.92 1.45 1.26; H 2.89 1.49 2.76; Si 8.40 1.43 1.32; H 8.32 1.57 2.82; Si -2.71 6.53 1.39; H -2.68 6.60 2.90; Si 1.23 6.86 1.97; H 0.28 6.51 3.08; Si 3.23 5.71 1.81; H 3.65 5.11 3.11"}}, {"copies": 12, "per_nm²": 10.4, "each_further_copy_eV": {"rev-vdW-DF2": 0.08, "r²SCAN+rVV10": 0.01, "optB88-vdW": 0.1, "RPBE": 0.62, "range": "0.61 eV, 301% of their mean size (0.09 eV without RPBE)", "signs": "too near zero to tell"}, "mean_of_all_copies_eV": {"rev-vdW-DF2": -0.61, "r²SCAN+rVV10": -0.65, "optB88-vdW": -0.5, "RPBE": -0.23}, "in_rev-vdW-DF2": {"copies_by_their_bonds": {"Si to 2 Ni and 1 Si": 4, "Si to 1 Ni and 2 Si": 3, "Si to 1 Si": 3, "Si to 2 Ni": 1, "Si to 2 Ni and 2 Si": 1}, "bonds_to_the_slab_Å": {"Si–Ni": "2.18 to 2.52", "Si–Si": "2.33 to 2.93"}, "to_the_nearest_other_copy_Å": "2.30 to 3.27", "contacts_of_bonding_length_between_copies": {"Si–Si": 8}, "mean_bader_charge_e": 0.14, "work_function_eV": 4.57, "largest_move_of_a_slab_atom_Å": 0.29, "the_last_copy_is_bonded": "Si to 2 Ni and 1 Si", "the_last_copy's_wavenumbers_cm-1": "140 285 361 449 631 2069", "structure_Å": "Si -4.69 9.02 1.69; H -3.83 8.80 2.91; Si -2.32 6.01 1.66; H -2.63 6.94 2.80; Si 4.01 6.49 2.32; H 4.49 5.72 3.53; Si 4.72 2.81 1.56; H 4.48 2.34 2.97; Si 3.63 -0.03 1.46; H 3.63 0.13 2.96; Si 4.29 8.77 2.24; H 3.63 9.58 3.32; Si 1.71 6.42 1.90; H 0.87 6.55 3.14; Si -1.23 4.02 2.28; H -1.72 3.18 3.41; Si 1.02 3.84 1.78; H 1.92 3.40 2.90; Si 8.52 1.27 1.28; H 8.31 1.30 2.77; Si 0.37 9.30 1.47; H 0.72 9.63 2.90; Si 6.45 4.33 1.74; H 6.91 4.35 3.17"}}, {"copies": 16, "per_nm²": 13.9, "each_further_copy_eV": {"rev-vdW-DF2": -0.04, "r²SCAN+rVV10": -0.01, "optB88-vdW": 0.08, "RPBE": 0.48, "range": "0.52 eV, 341% of their mean size (0.12 eV without RPBE)", "signs": "differ"}, "mean_of_all_copies_eV": {"rev-vdW-DF2": -0.47, "r²SCAN+rVV10": -0.49, "optB88-vdW": -0.35, "RPBE": -0.05}, "in_rev-vdW-DF2": {"copies_by_their_bonds": {"Si to 1 Si": 8, "Si to 2 Ni and 1 Si": 6, "Si to 2 Ni": 2}, "bonds_to_the_slab_Å": {"Si–Ni": "2.27 to 2.32", "Si–Si": "2.37 to 2.93"}, "to_the_nearest_other_copy_Å": "2.29 to 2.32", "contacts_of_bonding_length_between_copies": {"Si–Si": 24}, "mean_bader_charge_e": 0.1, "work_function_eV": 4.6, "largest_move_of_a_slab_atom_Å": 0.2, "the_last_copy_is_bonded": "Si to 2 Ni and 1 Si", "the_last_copy's_wavenumbers_cm-1": "246 281 363 539 629 2087", "structure_Å": "Si 1.00 3.97 1.78; H 1.74 3.85 3.08; Si 9.72 1.31 2.26; H 10.13 0.89 3.63; Si 4.12 1.31 2.26; H 4.53 0.89 3.63; Si 4.36 3.58 2.16; H 3.72 4.06 3.42; Si -1.24 8.74 2.16; H -1.88 9.21 3.42; Si -1.24 3.58 2.16; H -1.88 4.06 3.42; Si 4.36 8.74 2.16; H 3.72 9.21 3.42; Si 7.45 6.51 1.79; H 6.61 6.43 3.04; Si 7.45 1.35 1.79; H 6.61 1.27 3.04; Si -1.49 6.47 2.26; H -1.08 6.05 3.63; Si 4.11 6.47 2.26; H 4.53 6.05 3.63; Si 1.00 9.12 1.78; H 1.74 9.00 3.08; Si 6.60 3.97 1.78; H 7.34 3.85 3.08; Si 1.85 6.51 1.79; H 1.01 6.43 3.04; Si 1.85 1.35 1.79; H 1.01 1.27 3.04; Si -4.60 9.12 1.78; H -3.86 9.00 3.08"}}, {"copies": 17, "per_nm²": 14.7, "each_further_copy_eV": {"rev-vdW-DF2": 3.71, "r²SCAN+rVV10": 4.04, "optB88-vdW": 4.18, "RPBE": 3.69, "range": "0.49 eV, 13% of their mean size (0.47 eV without RPBE)", "signs": "agree"}, "mean_of_all_copies_eV": {"rev-vdW-DF2": -0.22, "r²SCAN+rVV10": -0.22, "optB88-vdW": -0.08, "RPBE": 0.17}, "in_rev-vdW-DF2": {"copies_by_their_bonds": {"Si to 1 Si": 6, "Si to 2 Ni and 1 Si": 4, "Si to 2 Ni": 2, "Si to 1 Ni and 1 Si": 2, "Si to 2 Ni and 2 Si": 1, "Si to 2 Ni and 3 Si": 1, "Si to 1 Ni and 2 Si": 1}, "bonds_to_the_slab_Å": {"Si–Ni": "2.21 to 2.70", "Si–Si": "2.35 to 2.92"}, "to_the_nearest_other_copy_Å": "2.28 to 2.73", "contacts_of_bonding_length_between_copies": {"Si–Si": 24}, "mean_bader_charge_e": 0.09, "work_function_eV": 4.51, "largest_move_of_a_slab_atom_Å": 0.58, "the_last_copy_is_bonded": "Si to 1 Si", "the_last_copy's_wavenumbers_cm-1": "266 314 345 552 603 2106", "structure_Å": "Si 5.89 4.04 1.61; H 6.06 4.41 3.05; Si 7.27 6.89 1.94; H 6.23 6.68 3.04; Si 2.01 6.66 1.60; H 1.23 7.01 2.85; Si 4.25 8.77 2.38; H 3.68 9.39 3.61; Si 4.01 2.77 2.26; H 3.51 3.25 3.58; Si 1.06 4.32 1.81; H 1.90 4.15 3.03; Si -4.77 9.32 2.01; H -3.93 9.15 3.26; Si 8.55 5.04 2.32; H 7.95 4.40 3.53; Si 0.77 9.63 1.88; H 1.73 9.17 2.95; Si -0.61 6.02 2.56; H -0.33 5.88 4.05; Si 6.15 1.66 2.45; H 6.73 2.13 3.77; Si 0.87 1.43 2.03; H 1.82 1.72 3.16; Si -1.16 8.29 2.20; H -1.83 8.62 3.52; Si -0.85 3.02 2.28; H -1.32 3.15 3.71; Si 8.75 1.11 1.19; H 8.76 0.98 2.69; Si 3.56 0.64 1.38; H 3.61 0.07 2.77; Si 4.17 6.47 2.36; H 4.20 5.65 3.62"}}], "denser_layers": "The search stopped once further copies bound over 3.5 eV more weakly than a lone one on PET-MAD. Beyond 16 in the cell further copies bind over 3.5 eV more weakly than a lone one in rev-vdW-DF2, so those rows are forced packings. A real layer may saturate well before that.", "unevenness": "In rev-vdW-DF2 these counts lie above patches of a thinner and a denser layer: 4 (0.27 eV a cell), 10 (0.28 eV a cell), 12 (0.35 eV a cell). Either the copies gather into islands, or the cell or the search missed a lower arrangement.", "whether_the_methods_agree_on_further_copies": {"margin_eV": 0.05, "on_each_member's_sign": {"agree": 5, "disagree": 0, "too_close_to_tell": 2}, "on_each_pair's_order": {"agree": 17, "disagree": 1, "too_close_to_tell": 3}}, "run_times": ["a search for a fragment's layers with the learned potential PET-MAD (120 atoms): 2,722 s on 16 vCPUs (AMD EPYC).", "anneals by molecular dynamics, and relaxations with a learned potential, and not DFT, 7 runs (82 to 114 atoms): 99 to 160 s each on one shared H100.", "relaxations with a learned potential, and not DFT, 7 runs (82 to 114 atoms): 1 to 2 s each on one shared H100.", "rev-vdW-DF2 relaxation of a slab in our DFT code, 26 runs (80 to 114 atoms): 40 to 363 s each on 16 vCPUs (AMD EPYC, Intel Xeon).", "rev-vdW-DF2 single point on a slab in our DFT code, with a search for lower electronic states, 9 runs (80 to 114 atoms): 38 to 621 s each on 16 vCPUs (AMD EPYC, Intel Xeon).", "r²SCAN+rVV10 single point on a slab in our DFT code, with a search for lower electronic states, 8 runs (80 to 114 atoms): 145 to 494 s each on 16 vCPUs (AMD EPYC, Intel Xeon).", "optB88-vdW single point on a slab in our DFT code, with a search for lower electronic states, 8 runs (80 to 114 atoms): 35 to 158 s each on 16 vCPUs (AMD EPYC, Intel Xeon).", "RPBE single point on a slab in our DFT code, with a search for lower electronic states, 8 runs (80 to 114 atoms): 28 to 118 s each on 16 vCPUs (AMD EPYC, Intel Xeon).", "rev-vdW-DF2 force constants of an adsorbate by finite differences in our DFT code, 7 runs (82 to 114 atoms): 139 to 633 s each on 16 vCPUs (AMD EPYC, Intel Xeon)."]}